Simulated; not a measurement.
{"formula": "BeAlSiO4(OH)", "space_group": "P2_1/c", "property": "relaxed structure and ground state", "method": {"name": "vdW-DF3-opt2", "program": "VASP 6.6.1", "in_general": "The crystal is relaxed with density functional theory in VASP, a plane-wave PAW code, using vdW-DF3-opt2, a nonlocal van der Waals functional, with spin. DFT starts from a learned potential's guess (PET-MAD or PET-OMat) where that lies near the starting structure, and from the starting structure too where the guess goes far. A few collinear magnetic orders are tried wherever a moment survives, and the relaxation keeps the starting symmetry unless such an order lowers it. All this is at 0 K, for perfectly ordered crystals, without zero-point energy, spin–orbit coupling or a Hubbard U. VASP gives the energies, forces and stresses, and our own optimiser moves the atoms and the cell, with the stress corrected for the finite cutoff."}, "values": {"volume_Å3_per_atom": 8.76, "density_g_per_cm3": 3.06, "formation_energy_eV_per_atom": -2.738, "band_gap_eV": 5.46, "least_direct_gap_eV": 5.59, "magnetic_order": "none"}, "structure": {"cell": {"a": 4.648, "b": 14.363, "c": 4.8, "beta": 100.2}, "sites": [["Be", "4e", 0.0435, 0.1991, 0.327], ["Al", "4e", 0.4578, 0.5555, 0.2481], ["H", "4e", 0.5151, 0.2055, 0.4816], ["Si", "4e", 0.0361, 0.6001, 0.6772], ["O", "4e", 0.029, 0.7004, 0.8447], ["O", "4e", 0.1505, 0.6227, 0.3775], ["O", "4e", 0.2623, 0.5314, 0.8818], ["O", "4e", 0.2913, 0.0536, 0.8987], ["O", "4e", 0.3806, 0.1692, 0.343]], "relaxed_in": "vdW-DF3-opt2", "starting_structure": "a measured one from the Crystallography Open Database", "before_relaxation": {"space_group": "P2_1/c", "cell": {"a": 4.634, "b": 14.322, "c": 4.78, "beta": 100.31}, "sites": [["Be", "4e", 0.0429, 0.1994, 0.3259], ["Al", "4e", 0.4571, 0.5553, 0.2488], ["H", "4e", 0.489, 0.198, 0.437], ["Si", "4e", 0.0364, 0.6003, 0.6775], ["O", "4e", 0.0248, 0.6998, 0.8431], ["O", "4e", 0.1521, 0.623, 0.38], ["O", "4e", 0.263, 0.5324, 0.8818], ["O", "4e", 0.2887, 0.0531, 0.8994], ["O", "4e", 0.3794, 0.168, 0.3404]]}}, "measured": ["Measured at an unlisted temperature: a = 4.634 Å, b = 14.322 Å, c = 4.780 Å and β = 100.31° (Hazen et al., American Mineralogist 71, 977, 1986; COD 9001014). The relaxed volume is 1.1% larger. In the measured cell, the relaxed fractional coordinates put every atom but H within 0.03 Å of its measured place, and every H within 0.25 Å. A measured place of H is often rough, above all where it was found with X-rays, which hardly see H and put it too near the atom that it is bonded to."], "notes_on_the_results": {"notes": ["Relaxed BeAlSiO₄(OH): space group P2_1/c, 36 atoms in the primitive cell, 8.76 Å³ per atom, 3.06 g/cm³", "Neighbours: Be has 4 O (1 at 1.61, 1 at 1.63 and 2 at 1.67 Å) [BeO₄ tetrahedron, angles 104 to 114°]. Al has 6 O at 1.86 to 1.98 Å [AlO₆ octahedron, angles 80 to 99°]. H has 1 O at 0.98 Å, and faces 1 O at 2.14 Å (O–H···O 136°). Si has 4 O (2 at 1.64 and 2 at 1.65 Å) [SiO₄ tetrahedron]. O1 has 1 Si at 1.65 Å and 2 Be at 1.67 Å. O2 has 1 Be at 1.63 Å, 1 Si at 1.65 Å and 1 Al at 1.92 Å. O3 and O4 have 1 Si at 1.64 Å and 2 Al at 1.86 to 1.98 Å. O5 has 1 H at 0.98 Å, 1 Be at 1.61 Å and 1 Al at 1.88 Å. The shortest Be–Si distance is 2.77 Å, Be–Be 2.81 Å, Al–Al 2.87 Å, Be–Al 3.08 Å, Al–Si 3.14 Å and Si–Si 3.33 Å.", "DFT ends in this structure both from the starting structure and from a learned potential's guess.", "Formation energy: −2.738 eV per atom, from hcp Be (space group P6_3/mmc), fcc Al (space group Fm-3m), H₂ molecules, Si (space group Fd-3m) and O₂ molecules.", "Magnetism: no moments survive from a start with parallel spins.", "Band gap (vdW-DF3-opt2): 5.46 eV, indirect, from the zone-boundary point k = (0, 0, 0.5) to Γ. The least direct gap is 5.59 eV, at Γ. Here k is in the reciprocal axes of the conventional cell."]}, "run_times": {"this_calculation": ["The learned potential PET-MAD, first guess at the structure, which DFT may not use (36 atoms): 20 s on 4 vCPUs (AMD EPYC).", "VASP, vdW-DF3-opt2 single point, 3 runs (36 atoms): from 99 s (16 k-points, spin-polarised, light settings) to 2.6 min (72 k-points) on 32 vCPUs, summing to 6.1 min.", "The learned potential PET-OMat, finite-difference Hessian to precondition DFT's relaxation, 2 runs (36 atoms): 15 s each on 4 vCPUs (AMD EPYC).", "VASP, vdW-DF3-opt2 relaxation, 2 runs (36 atoms): 4.1 min (16 k-points, 5 steps) and 5.5 min (12 k-points, 12 steps) on 32 vCPUs.", "VASP, vdW-DF3-opt2 single point with band energies (36 atoms, 30 k-points, bands at 102 k-points): 5.2 min on 32 vCPUs (AMD EPYC).", "Together these used 11 vCPU-hours."]}}